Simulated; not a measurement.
{"formula": "Rb2NaPuO4", "space_group": "P2/m", "property": "band gap", "method": {"name": "HSE06, without phonons or spin–orbit coupling", "program": "dft", "known_error": "We have no test on such magnets, and in our tests on four magnetic dioxides of actinides HSE06 missed the measured gap by 0.3 eV on average."}, "notes": ["Whether the gap is direct is judged in the zone of the magnetic cell, which is twice as large as the crystal's primitive cell and folds its bands.", "Spin–orbit coupling, which is left out, splits a partly filled f shell, and may change this gap markedly.", "The remaining notes are on the crystal's structure and ground state.", "A partly filled 5f shell has several states in r²SCAN, and a calculation can end in one that is up to 0.1 eV per atom above the lowest, with another gap and another ranking of the magnetic orders.", "r²SCAN puts the filled 5f levels of plutonium too high and the empty ones too low, so the real gap may be much wider than r²SCAN's, as it was by 1.5 to 2 eV in our tests of three dioxides.", "r²SCAN can choose the wrong magnetic order, or give one to a crystal that really has none."], "caution": "The crystal's structure or ground state is in some doubt; see the notes after the results.", "values": {"band_gap_eV": 3.06, "gap_type": "indirect, but nearly direct", "least_direct_gap_eV": 3.08, "band_gap_with_spin_orbit_eV": null}, "structure": {"cell": {"a": 5.981, "b": 3.558, "c": 6.716, "beta": 107.49}, "sites": [["Rb", "1a", 0, 0, 0], ["Rb", "1e", 0.5, 0.5, 0], ["Na", "1f", 0, 0.5, 0.5], ["Pu", "1g", 0.5, 0, 0.5], ["O", "2m", 0.2867, 0, 0.6739], ["O", "2n", 0.2924, 0.5, 0.3165]], "relaxed_in": "r²SCAN", "starting_structure": "a calculated one from the Alexandria database"}, "ground_state": {"method": "r²SCAN", "program": "dft", "energy_above_hull_meV_per_atom": 0, "band_gap_eV": 1.28, "band_gap_with_spin_orbit_eV": 1.2, "magnetic_order": "antiferromagnetic"}, "notes_on_the_results": {"notes": ["HSE06 with spin–orbit coupling isn't set up here for magnets. The change that the coupling makes in r²SCAN would leave a gap of 2.98 eV, but what it does to this partly filled shell there needn't hold in HSE06.", "The remaining notes are on the crystal's structure and ground state.", "The ground state's moments on plutonium are the spins alone, without the orbital moments that spin–orbit coupling brings. The real moments on plutonium, and their order, may be quite different, or they may vanish."]}, "run_times": {"this_property": ["HSE06 single point with band energies, 2 runs (16 atoms, 30 k-points, bands at 5 k-points, spin-polarised): 3.5 to 12 min each on 16 vCPUs.", "PBEsol+U single point, 2 runs (16 atoms, 12 k-points, spin-polarised): 17 to 18 s each on 4 vCPUs (Intel Xeon).", "PBEsol+U search for the lowest filling of the orbitals (16 atoms, 12 k-points, spin-polarised, light settings): 1.7 min on 4 vCPUs (Intel Xeon).", "Together these used 4.3 vCPU-hours."]}}